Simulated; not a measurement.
{"film": "amorphous In–Ga–Zn oxide (In:Ga:Zn = 2:1:3)", "defect": "one added O", "series": "Added O atoms in amorphous In–Ga–Zn oxide (In:Ga:Zn = 2:1:3), from site to site", "method": "Plane-wave PAW DFT in our DFT code, at the one k-point (¼, ¼, ¼) and at the film's own fixed lattice. r²SCAN found the structures, with the middle of a smooth cutoff at 330 eV in the searches and then at 540 eV. HSE06, DD-PBE0 and HISS are single points at those structures, at 510 eV. DD-PBE0 has 1/ε∞ = 0.26 of exact exchange, by the film's calculated ε∞, and HISS is a double range-separated hybrid. An even number of electrons was relaxed without spin, and then tested for a lower magnetic state in r²SCAN, but in the hybrids only at a peroxide's saddles with a narrow gap. \"HSE06, relaxed\" is no single point, but has each structure converged again in HSE06. At each charge DFT relaxed starting structures about the site. Where a first round of those gave a form of the wanted sort, with an even number of electrons, a learned potential proposed more. The lowest form of that sort was taken, which needn't be the lowest in the cell. Where hops were searched, it then settled, step by step, into any lower minimum that it reaches with its charge kept, either over less than 0.2 eV or, if that minimum is no hop away, by a way no higher than its lowest hop. The film wasn't annealed about it. At −2 the added O is an oxide ion like the rest, and is taken to be the one that is left over when all O are matched to the perfect film's sites by the least movement. At 0 two O are bonded, as a peroxide. The first starts lay within about 3.5 Å of the chosen O, and were followed wherever they relaxed to. The charge −1, which has one hole within 4.2 Å of the added O, was searched from their forms. A single hole counts as trapped if two atoms have at least 0.45 of its spin in r²SCAN, by Hirshfeld's moments. r²SCAN tends to spread a hole, and to distort the film too little about it. It may find none where a hybrid would, and the hybrids' single points may bind one too weakly. That, or a missed form, would make the correlation energy U too low. So a hole was also relaxed in HSE06 directly, with the metals pushed back from one O near the defect, and the spin set there. It began from r²SCAN's lowest minimum, or from the form with no hole, and r²SCAN's starts may include its result. In \"HSE06, relaxed\", levels and comparisons between sites take the lower of the two forms, unless that hole went over 4.2 Å away. Where it's over 0.1 eV the lower, those comparisons leave out the other methods' values that involve this charge, as a film's means always do. They leave out those values in every method where HSE06's hole didn't stay at the defect, and r²SCAN's lies over 0.2 eV above one that spread or went elsewhere. A formation energy has the Fermi level at the same method's conduction edge, counts O from ½O₂ at rest, and has Kumagai and Oba's correction for a charge's images. A level (q/q′) is the Fermi level at which those charges' lowest forms tie. Unless they say otherwise, levels are counted from the same method's conduction edge in the perfect cell, with its atoms at rest, so a positive one is in the band. The valence edge is that cell's highest filled level, and a level under it means that the holes would rather be in the band. Two charges' forms may lie at different places, and what is calculated from both then includes the energy of that move. The edges are from a 2×2×2 mesh through Γ. Electrons that spread over more than a quarter of the atoms are the band's, and give no value. Atoms' charges and spins, lengths and harmonic wavenumbers are r²SCAN's, the last with all but the defect's own atoms held. A free energy adds the ideal gases, those atoms' modes and an O₂'s spin states, less the chosen O's three modes for each O of the film that those atoms include or replace, and no other change in the film's vibrations or edges. To see whether the glass itself had relaxed, each of r²SCAN's forms was undone and relaxed, which can miss a gain. A form one hop away wasn't, and may include one. It's the end of a hop that was recorded, and others may end lower. In, Ga and Zn count as bonded to O, F or N within 2.65, 2.35 and 2.5 Å, and to Cl within 0.35 more. Two anions are bonded within 2.1 Å, or 2.3 with Cl. A metal's count of O leaves out an added O₂. Its bond to O is broken or made if it passes that length by 0.15 Å on both sides. Coordinates are in Å from the middle of the defect's anions, or from the O that has most of a lone hole, as are a form's distances to the chosen site and to other forms. The film's change leaves out any atom that is added or taken out, with its bonds.", "film's_making": "The film is modelled by 7 cubic, periodic and stoichiometric cells of 162 atoms, with no surface and no hydrogen of their own. A learned potential cooled each from a melt, at 10 K/ps from 1,900 to 700 K, at no pressure. 3 more of this film's cells were dropped for beginning to crystallise. r²SCAN relaxed the cells to zero pressure, though a cube keeps a shear stress of about 1 GPa, and aged them: it put a vacancy (neutral, and +2) or a proton at each O, or a hydride beside each metal atom, relaxed, undid that and relaxed again, and kept any form that was over 0.04 eV lower with no O–O or metal–metal bond. A wider search can still find lower ones. A sputtered or ALD film isn't made so, and its structure may differ.", "known_errors": "At 30 sites of ten such defects in three compositions, r²SCAN's search was repeated with up to twice the starts and other random shakes. Of their 55 forms, 51 kept their energy within 0.05 eV. The other four differed by 0.3 to 0.5 eV (20 to 35% of r²SCAN's mean gap), two each way, so a search can miss a lower form. In cells four times as large, relaxed again in r²SCAN at the lower cutoff and with no new search, 55 formation energies moved by 0.13 eV, and 39 levels by 0.12 (root mean squares; both about 9% of that gap). Those of charged added O, of two holes and of two trapped electrons moved by up to 0.5. At the same structures, 16 r²SCAN levels differed in VASP by 0.04 eV, and 47 formation energies by 0.08 (root mean squares; 3 and 6% of that gap). From each method's conduction edge, 27 two-electron levels of added O, and of N, F or Cl in an O's place, lay on average 0.60 eV higher in r²SCAN than in the RPA with G₀W₀'s edge, and 0.42 higher in HSE06 (20 and 14% of G₀W₀'s gap). DD-PBE0's and HISS's differed from the RPA's by 2 and 4% of it (root mean squares).", "lab_check": "No energy or level of this defect in an amorphous film was compared with a measurement, so those and their trends with composition are unchecked. We found no sound measured energy of a peroxide of In, Ga or Zn. In crystals, the enthalpies of making Li₂O₂, SrO₂ and BaO₂ from their metals' oxides and O₂ were compared with measured ones, at 298 K and with r²SCAN's harmonic modes. HSE06's were too high by 0.29 eV for each added O (a root mean square; 49% of their size), which misses our bar of 0.2 eV, DD-PBE0's by 49%, HISS's by 41% and r²SCAN's by 27%. HSE06's changes between metals were off by 17% of the measured changes, within our bar of 50%. HSE06's gap of amorphous InGaZnO₄ is 21% under measured ones, and DD-PBE0's and HISS's are 8 to 9% over.", "cell": {"atoms": "In24 Ga12 Zn36 O90", "side_Å": 12.63, "film's_density_g/cm³": 6.06}, "site": "cell 4, site 109, an O that was chosen at random, apart from its cell's others", "cell's_gap_eV": {"r²SCAN": 1.13, "HSE06": 2.23, "DD-PBE0": 3.02, "HISS": 3.15, "HSE06, relaxed": 2.29}, "calculated_static_permittivity_in_the_correction": 14.4, "charges": [{"charge": "0", "starting_structures": "51", "it_is": "a peroxide ion", "bonds": ["O–O at 1.478 Å"], "its_anions": [{"atom": "O", "its_metals_(and_how_many_O_each_has)": "Zn at 1.98 Å (4 O), Zn at 2.06 Å (4 O), Zn at 2.07 Å (4 O)", "Bader_charge_e": -0.73}, {"atom": "O", "its_metals_(and_how_many_O_each_has)": "Zn at 1.92 Å (4 O), In at 2.20 Å (6 O)", "Bader_charge_e": -0.68}], "from_the_chosen_site_Å": 3.43, "film's_change": {"furthest_move": "O by 0.88 Å", "move_over_0.5_Å": "2 O", "bonds_broken": "1 In–O and 3 Zn–O", "bonds_made": "1 Zn–O"}, "atoms_within_3.5_Å_xyz": "O 0.08 -0.62 -0.39; O -0.08 0.62 0.39; Zn -0.70 2.05 -0.73; Zn 1.79 -1.48 0.14; Zn -0.78 -2.04 0.85; Zn -0.91 -1.29 -2.06; In 0.84 0.63 2.38; O -0.03 -1.32 2.57; O 2.67 -0.12 1.16; O 2.37 0.86 -1.66; O -2.51 -1.71 0.24; O -2.62 1.77 -0.67; O 0.85 -3.08 0.94; Zn -3.35 0.02 -0.65; O -0.54 2.19 -2.66", "its_own_atoms'_wavenumbers_cm⁻¹": [877, 571, 465, 350, 266, 163], "to_add_for_a_free_energy_eV": {"against": "0.2 bar of O₂"}}, {"charge": "−1", "starting_structures": "18, of which 7 spread the hole over many atoms and 1 trapped their charge on other atoms", "its_anions": [{"atom": "O", "its_metals_(and_how_many_O_each_has)": "Zn at 2.00 Å (5 O), In at 2.22 Å (6 O), In at 2.28 Å (7 O), In at 2.40 Å (6 O)", "Bader_charge_e": -1.03, "spin": 0.44}], "atoms_with_at_least_0.1_of_the_hole's_spin": [{"atom": "O", "its_metals_(and_how_many_O_each_has)": "Zn at 2.00 Å (5 O), In at 2.22 Å (6 O), In at 2.28 Å (7 O), In at 2.40 Å (6 O)", "Bader_charge_e": -1.03, "spin": 0.44, "is_the_defect's_own_atom": true}, {"atom": "O", "its_metals_(and_how_many_O_each_has)": "Ga at 1.84 Å (4 O), In at 2.16 Å (7 O), Zn at 2.31 Å (5 O)", "Bader_charge_e": -1.08, "spin": 0.38, "from_the_first_Å": 2.3, "is_the_defect's_own_atom": false}], "from_the_chosen_site_Å": 3.61, "film's_change": {"furthest_move": "O by 0.83 Å", "move_over_0.5_Å": "3 O", "bonds_broken": "1 In–O and 1 Zn–O", "bonds_made": "1 Zn–O"}, "of_which_the_images'_correction_in_r²SCAN_eV": 0.12, "the_hole_as_it_relaxed_in_HSE06_directly,_with_that_method's_lengths_and_spins": {"its_anions": [{"atom": "O", "its_metals_(and_how_many_O_each_has)": "Zn at 1.99 Å (5 O), In at 2.21 Å (6 O), In at 2.31 Å (7 O), In at 2.52 Å (6 O)", "spin": 0.53}], "atoms_with_at_least_0.1_of_the_hole's_spin": [{"atom": "O", "its_metals_(and_how_many_O_each_has)": "Zn at 1.99 Å (5 O), In at 2.21 Å (6 O), In at 2.31 Å (7 O), In at 2.52 Å (6 O)", "spin": 0.53, "is_the_defect's_own_atom": true}, {"atom": "O", "spin": 0.38, "from_the_first_Å": 2.24, "is_the_defect's_own_atom": false}], "from_the_chosen_site_Å": 3.58, "from_the_other_charges'_forms_Å": {"0": 2.3, "−2": 0.0}, "film's_change": {"furthest_move": "O by 0.84 Å", "move_over_0.5_Å": "3 O", "bonds_broken": "1 In–O and 1 Zn–O", "bonds_made": "1 Zn–O"}}}, {"charge": "−2", "starting_structures": "39", "it_is": "an oxide ion", "its_anions": [{"atom": "O", "its_metals_(and_how_many_O_each_has)": "Zn at 1.94 Å (4 O), In at 2.16 Å (6 O), In at 2.18 Å (6 O), In at 2.45 Å (6 O)", "Bader_charge_e": -1.28}], "from_the_chosen_site_Å": 3.56, "film's_change": {"furthest_move": "O by 1.50 Å", "move_over_0.5_Å": "3 O and 1 Ga", "bonds_broken": "1 Zn–O", "bonds_made": "1 Zn–O"}, "atoms_within_3.5_Å_xyz": "O 0.00 0.00 0.00; Zn -1.47 -0.50 -1.16; In 0.30 1.93 0.93; In -0.14 -1.16 1.84; In 2.31 -0.55 -0.62; O 1.57 -2.22 0.58; O 0.62 0.70 2.64; O 2.54 1.14 0.72; O -1.14 -2.47 -1.11; O -1.76 2.33 0.61; O 1.42 -1.20 -2.37; Zn 0.55 -3.32 -0.62; O 0.97 3.23 -0.64; Zn 0.24 -0.19 -3.48", "its_own_atoms'_wavenumbers_cm⁻¹": [541, 417, 315], "of_which_the_images'_correction_in_r²SCAN_eV": 0.39, "to_add_for_a_free_energy_eV": {"against": "0.2 bar of O₂", "100 °C": 0.38}}], "between_the_charges'_forms_in_r²SCAN_Å": {"0 and −1": 2.3, "0 and −2": 2.3, "−1 and −2": 0.1}, "levels_from_the_conduction_edge_eV": {"(0/−2)": {"r²SCAN": -0.68, "HSE06": -0.8, "DD-PBE0": -1.14, "HISS": -1.16, "HSE06, relaxed": -0.83}, "(0/−1)": {"r²SCAN": -0.54, "HSE06": -0.41, "DD-PBE0": -0.74, "HISS": -0.69, "HSE06, relaxed": -0.46}}, "those_levels_over_the_valence_edge_eV": {"(0/−2)": {"r²SCAN": 0.46, "HSE06": 1.43, "DD-PBE0": 1.88, "HISS": 1.99, "HSE06, relaxed": 1.46}, "(0/−1)": {"r²SCAN": 0.59, "HSE06": 1.82, "DD-PBE0": 2.27, "HISS": 2.46, "HSE06, relaxed": 1.83}}, "stablest_of_these_charges_at_the_conduction_edge,_before_any_hop": {"r²SCAN": "−2", "HSE06": "−2", "DD-PBE0": "−2", "HISS": "−2", "HSE06, relaxed": "−2"}, "those_methods_agree_on_it": true, "notes": ["At charge 0, this is the form into which it settled while its hops were searched, 0.09 eV under the first search's lowest in r²SCAN."], "note_on_the_runs": "A run of rough relaxations has up to four, with the time of all and the steps of the longest.", "run_times": ["rough r²SCAN relaxations of a search, in our DFT code, 49 runs (162 to 163 atoms): 118 to 1,196 s each on 4 vCPUs (AMD EPYC, AMD EPYC 9755, Intel Xeon).", "relaxations with a learned potential, and not DFT, 2 runs (163 atoms): 6 to 7 s each on one shared H100.", "r²SCAN relaxation and single point, in our DFT code, 12 runs (162 to 163 atoms): 174 to 691 s each on 8 vCPUs (AMD EPYC, AMD EPYC 9755, Intel Xeon).", "single points in HSE06, DD-PBE0, HISS, with the search for lower states, in our DFT code, 6 runs (163 atoms): 37 to 146 s each on one H100.", "HSE06 relaxation and single point, in our DFT code, 7 runs (163 atoms): 21 to 51 s each on one H100.", "r²SCAN force constants by finite differences, in our DFT code, 5 runs (162 to 163 atoms): 150 to 798 s each on 8 vCPUs (AMD EPYC, AMD EPYC 9755, Intel Xeon).", "HSE06 relaxation and single point, in our DFT code, 2 runs (163 atoms): 597 to 4,511 s each on 16 vCPUs (AMD EPYC, Intel Xeon).", "single points in HSE06, DD-PBE0, HISS, with the search for lower states, in our DFT code (163 atoms): 2,023 s on 16 vCPUs (Intel Xeon).", "the molecule O₂ in each method, in our DFT code (2 atoms): 46 s on one H200.", "rough r²SCAN relaxations of a search, in our DFT code (162 atoms): 7 s on one H200.", "r²SCAN relaxation and single point, in our DFT code (162 atoms): 18 s on one H200.", "single points in HSE06, DD-PBE0, HISS, with the search for lower states, in our DFT code (162 atoms): 35 s on one H200.", "HSE06 relaxation and single point, in our DFT code (162 atoms): 26 s on one H200.", "single points in r²SCAN, HSE06, DD-PBE0, HISS, with the search for lower states, in our DFT code (162 atoms): 97 s on one H200.", "single points in HSE06, with the search for lower states, in our DFT code (162 atoms): 31 s on one H200."]}